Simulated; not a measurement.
{"formula": "Y6As3P2Te", "space_group": "C2/m", "property": "Bader charges", "method": {"name": "r²SCAN, with Bader's analysis of the density", "program": "our DFT code", "known_error": "In our tests on over 100 crystals, our DFT code's and VASP's mean charges of an element differed by 0.01 e in the median, and by about 0.3 e at most, in perchlorates, where our DFT code's match a calculation with all the electrons."}, "notes": ["Sites are numbered by element in the order of the structure's list, and are given only where an element's atoms differ by 0.05 e or more.", "A Bader charge is not an oxidation state: in a salt it's usually smaller, and in an alloy it also counts how the atoms share the space.", "Our own script averages the atoms' charges, and gives any maximum of the density on a bond between two like atoms of a non-metal or metalloid to those atoms.", "Electrons between the atoms, as in an electride, count as an atom's unless the density has a maximum there.", "The values leave out spin–orbit coupling."], "structure": {"cell": {"a": 17.948, "b": 4.119, "c": 8.273, "beta": 103.12}, "sites": [["Y", "4i", 0.1695, 0, 0.0802], ["Y", "4i", 0.1748, 0, 0.5939], ["Y", "4i", 0.4966, 0, 0.2296], ["As", "2a", 0, 0, 0], ["As", "4i", 0.3365, 0, 0.6672], ["P", "4i", 0.3327, 0, 0.1658], ["Te", "2c", 0, 0, 0.5]], "relaxed_in": "r²SCAN", "starting_structure": "a calculated one from the Alexandria database"}, "values": {"mean_charges_e": {"Y": 1.82, "As": -1.87, "P": -1.94, "Te": -1.4}, "charges_of_unlike_sites_e": {"Y1": 1.84, "Y2": 1.82, "Y3": 1.79}, "mean_basin_volumes_Å3": {"Y": 15.6, "As": 33.8, "P": 32.6, "Te": 37.5}}, "ground_state": {"method": "r²SCAN", "program": "our DFT code", "energy_above_hull_meV_per_atom": 22, "magnetic_order": "none"}, "run_times": {"this_property": ["Our DFT code, r²SCAN single point with Bader charges (12 atoms, 288 k-points): 14 s on 16 vCPUs (AMD EPYC)."]}}